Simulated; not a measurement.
{"formula": "V2Co9Ga", "space_group": "P4/mmm", "property": "magnetic moments under pressure", "method": {"name": "r²SCAN, from cells of slightly less and more volume with the shape and atoms relaxed, at 0 K", "program": "dft", "known_error": "In our tests of r²SCAN on three strongly magnetic metals, the net moment's fall with pressure was within 12% of the measured one in two of them, but three times too small in YFe₂, and in 29 crystals whose d ln m/d ln V was 1 or more, another meta-GGA found no magnetic order in half, and typically differed by a factor of two in the rest."}, "notes": ["The remaining notes are on the crystal's structure and ground state.", "r²SCAN puts the magnetic metals Cr, Fe and Co too low in energy beside many of their compounds, so one that has been made can seem unstable, most of all where that element is among its competing phases.", "r²SCAN can give a metal moments that are too large, or that the real one lacks, and can choose the wrong order."], "structure": {"cell": {"a": 3.619, "c": 10.11}, "sites": [["V", "2g", 0, 0, 0.3314], ["Co", "1c", 0.5, 0.5, 0], ["Co", "2e", 0, 0.5, 0.5], ["Co", "2h", 0.5, 0.5, 0.3328], ["Co", "4i", 0, 0.5, 0.1683], ["Ga", "1a", 0, 0, 0]], "relaxed_in": "r²SCAN", "starting_structure": "a calculated one from the Alexandria database"}, "values": {"log_moment_slope_with_log_volume": 1.66, "hydrostatic_bulk_modulus_GPa": 204}, "ground_state": {"method": "r²SCAN", "program": "dft", "energy_above_hull_meV_per_atom": 107, "magnetic_order": "ferrimagnetic"}, "notes_on_the_results": {"notes": ["With 2% less and more volume (steps of 0.02 in ln V), and the shape and atoms relaxed, in the same magnetic order, the pressure changes by +4.28 and −3.87 GPa, which is a bulk modulus of 204 GPa. Each 1% of volume changes a by 0.43% and c by 0.14%.", "The integral of the spin density's size, which is 1.29 μB per atom, changes by −3.28% when squeezed and by +3.35% when stretched, so d ln m/d ln V is 1.66. The net moment changes by −0.078 and +0.078 μB per formula unit."]}, "run_times": {"this_property": ["r²SCAN relaxation in a fixed cell, 7 runs (12 atoms, 726 k-points, spin-polarised): from 14 s (1 step) to 57 s (3 steps) on 16 vCPUs, summing to 3.6 min."]}}